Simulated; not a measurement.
{"material": "amorphous Hf₂Si₂O₅N₂", "defect": "interstitial Li", "method": "These results are calculated by density functional theory, in the hybrid HSE06 unless a key names another functional. The film is modelled by 6 periodic cells, with no surface, which were chosen from 12 for a low energy, a wide gap and few dangling bonds. First the learned potential PET-MAD-S 1.6 quenched them from the melt at about 70 K/ps, with springs to keep hot anions from pairing. r²SCAN then aged each by keeping whichever of over 100 local disturbances lowered it, and r²SCAN+rVV10 relaxed it to zero stress. Plain r²SCAN then relaxed its atoms once more. Each site is a random hollow of a cell. The film only relaxes about the defect, and isn't melted or annealed with it, so an impurity that was there during growth may be bonded otherwise. The search can move the defect by a bond or more, and to another place at each charge. Our plane-wave PAW DFT code relaxed each charge at fixed volume and spin, first in r²SCAN (500 eV) from distorted starts and from the neighbouring charges' structures, and then in HSE06 (450 eV) from the best of those, at Γ. Spin–orbit coupling and zero-point motion are left out. Charged cells have Kumagai and Oba's correction, and vertical levels that of Gake et al., both in our own code, with the film's dielectric constants from perturbation theory in r²SCAN, at Γ in one to three of its cells.", "known_error": "In our tests, mostly on vacancies, H and main-group guests in oxides and nitrides, a site's thermodynamic level in HSE06 moved by 0.05 eV in VASP at the same structures (root mean square), by 0.2 in a cell four times as large, and by 0.2 with 60% more starts, which moved a mean of six sites by 0.1. Most hardly moved, and a few by 1 eV or more. Those starts moved HSE06's vertical levels by 0.4 eV, and formation energies in both HSE06 and r²SCAN by 0.2, apart from two sites in Si₃N₄. Where we compared them, HSE06's gaps of such cells lay from about 1.5 eV under measured ones (SiO₂ and AlN) to about 1 over (Nb₂O₅), so whether a level near an edge is in a real film's gap isn't settled.", "check_against_measurements": "We found no measured level of an identified defect in an amorphous nitride. In HSE06, eleven vertical levels in amorphous oxides were 0.9 eV from measured absorption, photoemission and detrapping energies (root mean square), which misses our bar of 0.6, though an absorption also has the attraction that these leave out. The error in a change was 1.2 eV, against 2.1 for predicting none. HSE06's thermodynamic levels in two silicate glasses failed against redox potentials in melts: under 80% of pairs were in order, and changes were worse than predicting none. A melt compensates each charge and these cells don't, and the errors follow the defect's charge, by about 1 eV for each unit.", "definitions": "A level is the Fermi level at which two relaxed charges are equal in energy, whatever barrier lies between them. A vertical level keeps the atoms of its first charge, and has no attraction between electron and hole. Each method's edges are its own highest filled and lowest empty levels of the same cell with nothing added. They can be tail states, and they and the film's own traps can lie on the miscoordinated atoms that a fast quench leaves. U is the level at which a charge gains an electron less that at which it loses one. It is given only at sites where every carrier is on or beside the defect, and the spin on the Li changes in both steps with no bond between anions made or broken, so its mean needn't be the difference of the mean levels. A carrier counts as spread if under about half of it lies in a sphere of 15 atoms' volume. So small a cell can't hold a shallow, hydrogen-like state. A state with no unpaired electron is spin-restricted. Each method has its own state of each charge, which is the lowest that it found, except that one with a spread carrier has to be 0.7 eV lower to count, and one with a carrier trapped elsewhere 0.5 eV. Charges that weren't tried can be lower, as the film itself can trap further carriers. A bond is any contact within 0.45 Å of the covalent radii's sum that no third atom bridges at over 80°. Formation energies have the Fermi level at the method's own valence edge, and exchange atoms with bcc Li. They leave out what the glass itself gained, where undoing the defect shows a gain. If the Li held all the change, its formal valence would be the charge. An atom's spin or share is that in its Voronoi cell.", "charges_tried": ["+1", "0"], "site": "1 of 6", "place_angstrom": [1.77, 1.4, 0.18], "the_host_cells_atoms_by_number_of_bonds_in_r2scan": {"Hf": {"5": 2, "6": 12, "7": 4, "8": 2}, "N": {"3": 13, "4": 7}, "O": {"2": 14, "3": 32, "4": 4}, "Si": {"4": 19, "5": 1}}, "structure_before_relaxing_made_from_the_r2scan_host": {"lattice_angstrom": [[10.863, -0.011, -0.057], [-0.015, 11.334, -0.1], [-0.055, -0.101, 10.907]], "positions_angstrom": {"Hf1": [5.56, 5.99, 1.09], "Hf2": [10.49, 3.2, 0.88], "Hf3": [9.52, 10.22, 4.13], "Hf4": [1.74, 9.05, 3.22], "Hf5": [0.62, 1.36, 3.34], "Hf6": [0.44, 8.53, 8.6], "Hf7": [5.23, 2.88, 7.37], "Hf8": [8.93, 10.75, 7.78], "Hf9": [5.59, 2.89, 0.11], "Hf10": [8.07, 7.49, 9.51], "Hf11": [2.62, 6.98, -0.05], "Hf12": [9.38, 11.02, 0.49], "Hf13": [0.85, 6.94, 5.87], "Hf14": [4.26, 0.03, 8.98], "Hf15": [10.67, 5.39, 9.51], "Hf16": [6.47, 11.1, 5.69], "Hf17": [3.27, 2.99, 2.27], "Hf18": [4.59, 8.29, 8.82], "Hf19": [2.56, 3.46, 9.36], "Hf20": [7.2, 9.18, 2.26], "N21": [7.0, 2.75, 9.11], "N22": [5.1, 4.14, 2.03], "N23": [2.23, 5.58, 9.17], "N24": [4.67, 9.85, 10.13], "N25": [9.68, 6.85, 2.06], "N26": [2.04, 5.26, 6.29], "N27": [10.22, 7.36, 10.27], "N28": [6.91, 11.38, 7.78], "N29": [9.02, 3.53, 5.25], "N30": [5.99, 0.71, 10.44], "N31": [1.25, 2.93, 7.61], "N32": [9.37, 4.76, 0.18], "N33": [6.93, 4.03, 6.92], "N34": [4.03, 9.88, 7.51], "N35": [10.29, 5.86, 4.64], "N36": [5.71, 10.43, 1.79], "N37": [9.92, 0.91, 4.51], "N38": [3.99, 7.01, 7.16], "N39": [10.77, 8.49, 4.27], "N40": [1.44, 8.73, 6.78], "O41": [5.97, 8.06, 5.44], "O42": [4.52, 6.98, 10.51], "O43": [7.49, 5.12, 2.25], "O44": [2.63, 1.54, 3.88], "O45": [8.59, 0.45, 9.8], "O46": [7.48, 9.78, 0.13], "O47": [3.98, 4.35, 7.9], "O48": [4.36, 6.35, 4.48], "O49": [6.58, 3.48, 4.19], "O50": [6.21, 7.43, 2.85], "O51": [7.31, 10.29, 3.91], "O52": [8.21, 5.63, 8.79], "O53": [10.8, 1.52, 9.41], "O54": [7.52, 6.92, 0.5], "O55": [7.28, 5.79, 4.95], "O56": [7.12, 2.6, 1.53], "O57": [4.32, 2.18, 9.01], "O58": [5.87, 4.69, 10.51], "O59": [2.36, 0.46, 9.53], "O60": [0.76, 3.68, 10.27], "O61": [2.21, 8.35, 9.6], "O62": [2.5, 11.21, 5.72], "O63": [3.27, 2.7, 5.91], "O64": [0.99, 5.91, 0.66], "O65": [4.84, 1.06, 6.47], "O66": [6.5, 8.06, 8.6], "O67": [8.31, 7.91, 4.08], "O68": [3.19, 10.23, 2.58], "O69": [10.83, 6.69, 7.71], "O70": [9.93, 1.3, 1.49], "O71": [3.46, 3.32, 0.24], "O72": [1.38, 2.49, 1.76], "O73": [0.21, 10.65, 8.16], "O74": [9.12, 9.87, 2.11], "O75": [4.37, 1.33, 1.89], "O76": [9.16, 8.94, 8.51], "O77": [7.44, 1.4, 5.53], "O78": [3.6, 6.52, 1.88], "O79": [3.47, 8.83, 5.09], "O80": [0.75, 3.29, 4.92], "O81": [4.76, 11.59, 4.2], "O82": [8.56, 10.22, 5.97], "O83": [10.22, 3.71, 2.81], "O84": [2.68, 4.52, 3.42], "O85": [9.56, 3.7, 8.35], "O86": [0.22, 10.55, 10.66], "O87": [1.2, 8.28, 1.44], "O88": [1.98, 7.05, 3.89], "O89": [0.59, 10.74, 3.11], "O90": [9.6, 1.49, 7.09], "Si91": [9.81, 7.2, 3.74], "Si92": [3.15, 6.04, 3.4], "Si93": [1.84, 3.57, 6.14], "Si94": [4.4, 7.53, 5.61], "Si95": [0.8, 0.15, 9.53], "Si96": [2.78, 9.71, 6.39], "Si97": [9.0, 1.84, 5.51], "Si98": [4.45, 11.24, 2.57], "Si99": [10.89, 7.21, 0.93], "Si100": [6.84, 7.2, 4.36], "Si101": [6.62, 3.7, 2.58], "Si102": [10.59, 2.44, 8.05], "Si103": [8.58, 5.79, 1.21], "Si104": [3.05, 5.69, 7.61], "Si105": [5.96, 10.59, 0.13], "Si106": [7.14, 1.05, 9.25], "Si107": [7.87, 4.06, 8.36], "Si108": [10.3, 4.21, 4.35], "Si109": [3.53, 1.07, 5.26], "Si110": [7.45, 4.24, 5.35], "Li111": [1.77, 1.4, 0.18]}}, "gap_in_hse06_ev": 4.63, "gap_in_r2scan_ev": 3.72, "levels": [{"charges": "+1/0", "above_valence_edge_in_hse06_ev": 3.86, "below_conduction_edge_in_hse06_ev": 0.77, "above_valence_edge_in_r2scan_ev": 3.22, "notes_on_hse06": ["Here a carrier lies mainly on the film's atoms beyond the defect's first neighbours at charge 0, in a trap that the film has anyway or that the defect made."]}], "states_in_hse06": [{"charge": "+1", "unpaired_electrons": 0, "lowest_of_the_charges_tried_at_fermi_levels": "below 3.86 eV", "formation_energy_in_r2scan_ev": -3.82, "correction_included_in_hse06_ev": 0.2, "bonds_of_the_added_Li": "O at 2.08, N at 2.10, O at 2.16, O at 2.29 Å", "unpaired_electrons_tried_in_either_method": [0], "starts": {"HSE06": 1, "r²SCAN": 7}, "largest_force_ev_per_angstrom": 0.038, "relaxed_positions_of_atoms_that_moved_over_0.15_angstrom": {"O59": [2.4, 0.21, 9.62], "O61": [2.17, 8.43, 9.76], "O68": [3.12, 10.24, 2.35], "Li111": [2.79, -1.23, 0.19]}}, {"charge": "0", "unpaired_electrons": 1, "carriers": "some trapped elsewhere in the film", "lowest_of_the_charges_tried_at_fermi_levels": "above 3.86 eV", "formation_energy_in_r2scan_ev": -0.6, "bonds_of_the_added_Li": "O at 2.01, N at 2.08, O at 2.19, O at 2.33 Å", "atoms_with_most_spin": [{"atom": "Hf15", "spin": 0.3, "from_the_added_atom_angstrom": 5.5, "bonds": "O at 2.10, O at 2.20, O at 2.25, N at 2.26, N at 2.28, O at 2.44, N at 2.49, O at 2.66 Å"}, {"atom": "Hf6", "spin": 0.16, "from_the_added_atom_angstrom": 3.6, "bonds": "O at 2.04, O at 2.11, N at 2.12, O at 2.20, O at 2.23, N at 2.31 Å"}, {"atom": "Hf11", "spin": 0.13, "from_the_added_atom_angstrom": 3.2, "bonds": "O at 1.99, O at 2.03, O at 2.06, N at 2.10, O at 2.23, O at 2.56 Å"}], "unpaired_electrons_tried_in_either_method": [1], "starts": {"HSE06": 2, "r²SCAN": 15}, "largest_force_ev_per_angstrom": 0.019, "relaxed_positions_of_atoms_that_moved_over_0.15_angstrom": {"N27": [10.09, 7.49, 10.35], "O59": [2.42, 0.26, 9.59], "O61": [2.25, 8.5, 9.75], "O68": [3.13, 10.24, 2.37], "O86": [0.29, 10.64, 10.77], "Li111": [2.82, -1.22, 0.17]}}]}